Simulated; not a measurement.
{"formula": "FePd2Pt8", "space_group": "C2/m", "property": "relaxed structure and formation energy", "method": {"name": "r²SCAN", "program": "dft", "known_error": "On magnetic metals in our tests, it missed measured formation enthalpies by 0.08 eV per atom and volumes by 2% on average. Its competing phases and elements may have used any of our builds. Put on one zero, their energies agreed within 0.13 meV per atom in nine of ten, but about one magnetic run in fifty ended in another state."}, "notes": ["A learned potential took the relaxation's first steps, and DFT finished it. No distortion of lower symmetry was looked for, except any that an order of spins or orbitals brings, so the crystal may be unstable against one.", "The values with spin–orbit coupling rest on a further run, with no atom moved and the spins started along c. All the others leave it out.", "The hull is built from a list of measured and predicted phases of these elements, in the same method. Most of those were relaxed by a learned potential and then loosely by DFT, which in a few left the potential's cell as it was.", "In our tests the cohesive energies of 22 transition metals missed by 0.4 eV per atom on average, and a compound carries its elements' errors in proportion.", "The states at the Fermi level are averaged over about 0.1 eV.", "A label such as Pt1 counts that element's sites, in the structure's order.", "The formation energy is relative to ferromagnetic bcc Fe, fcc Pd (ferromagnetic in r²SCAN, unlike the real metal; the moments lower that metal by about 10 meV per Pd atom) and fcc Pt.", "Our list of phases has no other structure of this formula, so none was compared.", "r²SCAN puts the magnetic metals Cr, Fe and Co too low in energy beside many of their compounds, so one that has been made can seem unstable, most of all where that element is among its competing phases. In our tests, the formation energies of CoSb, Co₂P, Zr₂Co, HfCo₂, FeGe, FeSi and Cr₃Si lay about 0.1 to 0.2 eV per atom above measured ones, but those of Pt's alloys with Cr or Fe (CrPt₃, FePt, FePt₃ and Fe₃Pt) lay about as far below.", "r²SCAN can give a metal moments that are too large, or that the real one lacks, and can choose the wrong order."], "structure": {"cell": {"a": 14.136, "b": 3.896, "c": 6.216, "beta": 105.4}, "sites": [["Fe", "2a", 0, 0, 0], ["Pd", "4i", 0.2759, 0, 0.3677], ["Pt", "4i", 0.0895, 0, 0.439], ["Pt", "4i", 0.1797, 0, 0.911], ["Pt", "4i", 0.3679, 0, 0.8274], ["Pt", "4i", 0.4553, 0, 0.2717]], "relaxed_in": "r²SCAN", "before_relaxation": {"source": "a calculated one from the Alexandria database", "space_group": "C2/m", "cell": {"a": 14.254, "b": 3.931, "c": 6.249, "beta": 105.24}, "sites": [["Fe", "2a", 0, 0, 0], ["Pd", "4i", 0.2756, 0, 0.3674], ["Pt", "4i", 0.0894, 0, 0.4404], ["Pt", "4i", 0.1796, 0, 0.9106], ["Pt", "4i", 0.3677, 0, 0.8273], ["Pt", "4i", 0.4555, 0, 0.2706]]}}, "values": {"formation_energy_eV_per_atom": -0.141, "energy_above_hull_meV_per_atom": 6, "cohesive_energy_eV_per_atom": 5.44, "band_gap_eV": 0.0, "states_at_fermi_level_per_eV_per_atom": 1.0, "unenhanced_sommerfeld_coefficient_mJ_per_K2_per_mol_of_atoms": 2.35, "density_g_per_cm3": 18.41, "volume_Å3_per_atom": 15.0, "magnetic_order": "ferromagnetic", "kind_of_order_is_decided_in_this_method": true, "net_moment_μB_per_formula_unit": 6.31, "formation_energy_with_spin_orbit_eV_per_atom": -0.131, "band_gap_with_spin_orbit_eV": 0.0, "states_at_fermi_level_with_spin_orbit_per_eV_per_atom": 1.02, "dimensions_of_bonding": 3, "is_polar": false, "nearest_neighbours_Å": {"Fe–Pt": 2.69, "Pt–Pt": 2.71, "Pd–Pt": 2.75}, "neighbours": {"Fe": "12 Pt at 2.69 to 2.76 Å [cuboctahedron]", "Pd": "10 Pt at 2.75 to 2.84 Å and 2 Pd at 2.77 Å [cuboctahedron]", "Pt1": "1 Fe at 2.69 Å, 8 Pt (4 at 2.73, 3 at 2.83 and 1 at 2.87 Å) and 3 Pd (2 at 2.77 and 1 at 2.79 Å) [cuboctahedron]", "Pt2": "8 Pt at 2.73 to 2.87 Å, 1 Fe at 2.74 Å and 3 Pd (2 at 2.79 and 1 at 2.80 Å) [cuboctahedron]", "Pt3": "7 Pt (1 at 2.71, 5 at 2.73 and 1 at 2.84 Å), 2 Fe at 2.71 Å and 3 Pd (1 at 2.81 and 2 at 2.84 Å) [cuboctahedron]", "Pt4": "9 Pt at 2.71 to 2.83 Å, 1 Pd at 2.75 Å and 2 Fe at 2.76 Å [cuboctahedron]"}, "shortest_distances_of_other_pairs_Å": {"Fe–Fe": 3.9, "Fe–Pd": 3.96}, "lowest_mixture_of_other_formulas": [{"formula": "FePt8", "space_group": "I4/mmm", "share_of_atoms": 0.491, "formation_energy_eV_per_atom": -0.168, "structure_is_from": "Alexandria"}, {"formula": "FePd2Pt5", "space_group": "I4/mmm", "share_of_atoms": 0.291, "formation_energy_eV_per_atom": -0.191, "structure_is_from": "Alexandria"}, {"formula": "PdPt", "space_group": "R-3m", "share_of_atoms": 0.218, "formation_energy_eV_per_atom": -0.04, "structure_is_from": "the Materials Project"}], "energy_above_that_mixture_meV_per_atom": 6}, "run_times": {"relaxation_and_ground_state": ["The learned potential PET-OMat, first guess at the structure, which DFT may not use (11 atoms): 14 s on 4 vCPUs (AMD EPYC).", "r²SCAN single point, 2 runs (11 atoms): 15 s (72 k-points, spin-polarised) and 15 s (200 k-points, light settings) on 4 vCPUs (AMD EPYC).", "r²SCAN single point, 15 runs (spin-polarised): from 10 s (11 atoms, 200 k-points, light settings) to 47 s (44 atoms, 60 k-points, light settings) on 16 vCPUs (AMD EPYC), summing to 5.5 min.", "r²SCAN relaxation, 4 runs (spin-polarised, 4 steps): from 21 s (11 atoms, 225 k-points) to 44 s (22 atoms, 324 k-points) on 16 vCPUs (AMD EPYC), summing to 2.1 min.", "r²SCAN single point with band energies (11 atoms, 600 k-points, bands at 372 k-points, spin-polarised): 47 s on 16 vCPUs (AMD EPYC).", "r²SCAN single point with density of states (11 atoms, 135 k-points, 1,080-point k-mesh for the density of states, spin-polarised): 24 s on 16 vCPUs (AMD EPYC).", "r²SCAN+SOC single point with density of states (11 atoms, 135 k-points, 1,080-point k-mesh for the density of states): 86 s on 16 vCPUs (AMD EPYC).", "Together these used 2.8 vCPU-hours."]}}